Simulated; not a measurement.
{"formula": "La2ReO5", "space_group": "I4/m", "property": "lattice thermal conductivity", "of": {"temperature_K": 600}, "method": {"name": "the phonons' Boltzmann equation with three-phonon, four-phonon and isotope scattering, and wave-like tunnelling between branches, on forces from r²SCAN", "program": "The DFT code, phono3py 4.13 and FourPhonon 1.3, with our own scripts for the force constants", "known_error": "In our test of r²SCAN near 300 K on 7 crystals with such strongly damped phonons, it was typically a factor of 1.4 from the measured value, and mostly too low."}, "notes": ["The crystal is taken as perfectly ordered, and any mixing of its elements on one kind of site, as in a solid solution, would usually lower the conductivity, and greatly if their masses differ widely.", "The conductivity is a mean over directions, for the perfect lattice as it is at 0 K, whether or not that survives to this temperature.", "The force constants were fitted to the forces in 86 randomly displaced supercells, with Born charges found by perturbation theory with r²SCAN.", "The strongest bonds set the cubic forces' share, which says little of a loosely held atom.", "The carriers' medians are weighted by the heat that each mode carries, and that of the free path needn't be the product of the other two. These medians follow whichever modes still carry the heat, so more scattering can raise them.", "Branches are counted from the lowest at each wavevector.", "The phonons' mesh has 450 wavevectors, and a listed mode's share of the heat is that of all its equivalent wavevectors together. The modes nearest Γ also stand for the longer waves that the mesh misses, so their shares, and those of the lowest frequencies, depend on the mesh.", "Tunnelling between branches is in the conductivity, and is left out of the shares of the heat and of the medians.", "Wavevectors q are in the reciprocal axes of the conventional cell.", "The values leave out spin–orbit coupling.", "The remaining notes are on the crystal's structure and ground state.", "The gap in r²SCAN is typically 20 to 30% too narrow, by our tests.", "With spin–orbit coupling a gap in r²SCAN is usually too narrow, so it needn't be nearer the real one than the gap without."], "caution": "Some of these results are doubtful; see the notes after them.", "values": {"conductivity_W_per_m_K": 3.2, "conductivity_by_axis_W_per_m_K": {"a": 3.2, "b": 3.2, "c": 3.2}, "isotopically_pure_conductivity_W_per_m_K": 3.2, "conductivity_in_100_nm_grains_W_per_m_K": 2.4, "conductivity_by_axis_within_one_100_nm_grain_W_per_m_K": {"a": 2.3, "b": 2.3, "c": 2.5}, "frequency_below_which_heat_is_carried_in_100_nm_grains_cm-1": {"50%": 57, "90%": 307}, "percent_of_heat_by_the_lowest_three_branches_in_100_nm_grains": 75, "lattice_thermal_diffusivity_mm2_per_s": 1.2, "isochoric_heat_capacity_MJ_per_m3_K": 2.59, "heat_carriers": {"median_free_path_nm": 30, "median_speed_km_per_s": 2.7, "median_lifetime_ps": 10, "percent_of_heat_capacity_that_carries_half_the_heat": 0.41}, "frequency_below_which_heat_is_carried_cm-1": {"50%": 48, "90%": 156}, "percent_of_heat_by_frequency_cm-1": {"0 to 50": 51, "50 to 100": 34, "100 to 150": 5, "150 to 200": 2, "200 to 250": 0, "250 to 300": 1, "300 to 350": 2, "350 to 400": 2, "over 400": 4}, "percent_of_heat_by_branch": {"1": 28, "2": 28, "3": 27, "4": 1, "5": 1, "6": 1, "7 to 48": 14}, "modes_that_carry_the_most_heat": [{"branch": 3, "at": "q = (1/5, 0, 0)", "equivalent_wavevectors": 4, "frequency_cm-1": 42, "speed_km_per_s": 5.5, "lifetime_ps": 21, "percent_of_heat": 7.3}, {"branch": 1, "at": "q = (1/5, 0, 0)", "equivalent_wavevectors": 4, "frequency_cm-1": 20, "speed_km_per_s": 3.1, "lifetime_ps": 52, "percent_of_heat": 5.9}, {"branch": 2, "at": "q = (1/5, 0, 1/9)", "equivalent_wavevectors": 8, "frequency_cm-1": 29, "speed_km_per_s": 2.9, "lifetime_ps": 36, "percent_of_heat": 5.6}, {"branch": 3, "at": "q = (0, 0, 1/9)", "equivalent_wavevectors": 2, "frequency_cm-1": 34, "speed_km_per_s": 5.4, "lifetime_ps": 37, "percent_of_heat": 4.7}, {"branch": 3, "at": "q = (1/5, 0, 1/9)", "equivalent_wavevectors": 8, "frequency_cm-1": 52, "speed_km_per_s": 5.1, "lifetime_ps": 8.3, "percent_of_heat": 4.0}, {"branch": 1, "at": "q = (1/5, 0, 1/9)", "equivalent_wavevectors": 8, "frequency_cm-1": 25, "speed_km_per_s": 2.6, "lifetime_ps": 28, "percent_of_heat": 3.5}, {"branch": 3, "at": "q = (1/5, 1/5, 0)", "equivalent_wavevectors": 4, "frequency_cm-1": 57, "speed_km_per_s": 5.1, "lifetime_ps": 12, "percent_of_heat": 2.9}, {"branch": 2, "at": "q = (1/5, 1/5, 0)", "equivalent_wavevectors": 4, "frequency_cm-1": 32, "speed_km_per_s": 3.3, "lifetime_ps": 26, "percent_of_heat": 2.7}], "heat_capacity_weighted_anharmonic_linewidth_percent_of_frequency": 5.8, "cubic_forces_at_classical_thermal_displacements_percent_of_harmonic": 21, "four_phonon_percent_of_heat_carrying_phonons_scattering": 9, "tunnelling_percent_of_conductivity": 18}, "structure": {"cell": {"a": 8.943, "c": 6.032}, "sites": [["La", "8h", 0.106, 0.3181, 0], ["Re", "4e", 0, 0, 0.314], ["O", "4d", 0, 0.5, 0.25], ["O", "16i", 0.0947, 0.8134, 0.242]], "relaxed_in": "r²SCAN", "starting_structure": "a calculated one from the Materials Project"}, "ground_state": {"method": "r²SCAN", "program": "dft", "energy_above_hull_meV_per_atom": 0, "magnetic_order": "none"}, "notes_on_the_results": {"notes": ["The conductivity would be 8% higher without four-phonon scattering, and unchanged in the relaxation-time approximation.", "Our own correction for the longest sound waves, which phono3py's mesh samples poorly, gives 15% of the conductivity.", "The grains' walls are taken to scatter every phonon. The conductivity in grains includes 0.57 W/(m K) of tunnelling, which was calculated again with the walls' scattering added to the modes' widths. The values by axis within one grain include tunnelling.", "Tunnelling isn't calculated again for the mean values without four-phonon scattering and with one isotope of each element, but is held at 0.57 W/(m K).", "By the fitted force constants, the lowest optical mode at Γ is 101 cm⁻¹, moving the atoms mostly perpendicular to c, with 99% of its kinetic energy on La; and the lowest mode of the waves that double the cell, at q = (1/2, 1/2, 0), is 64 cm⁻¹, moving the atoms mostly perpendicular to c, with 51% of its kinetic energy on Re and 40% on La. A mode can be low because its atoms are heavy, so these shares needn't show which atom is held most loosely.", "At 600 K its phonons are strongly damped. Heat then also shifts their frequencies, which is left out, and can change the value by a third or more.", "A separate calculation of its harmonic spectrum, by frozen waves, found no imaginary mode at its own wavevectors."]}, "run_times": {"this_property": ["Drawing of randomly displaced supercells: 2 s on 4 vCPUs (AMD EPYC).", "r²SCAN single point, 90 runs: from 8 s (48 atoms, 2×2×2 k-mesh) to 43 s (80 atoms, 18 k-points) on 16 vCPUs (AMD EPYC), summing to 26 min.", "r²SCAN DFPT permittivity and Born charges with their ground state (16 atoms, 96 k-points, further k-points of its own for the field's response): 18 s on 16 vCPUs (AMD EPYC).", "phono3py and FourPhonon, phonon Boltzmann transport with three-phonon scattering and randomly sampled four-phonon processes, after a fit of force constants to given forces (16 atoms, 450 three-phonon q-points): 4.5 min on 16 vCPUs (AMD EPYC).", "Together these used 8.3 vCPU-hours."]}}